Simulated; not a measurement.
{"formula": "Pd4AgZn5", "space_group": "P4/mmm", "property": "Bader charges", "method": {"name": "r²SCAN, with Bader's analysis of the density", "program": "our DFT code", "known_error": "In our tests on over 100 crystals, our DFT code's and VASP's mean charges of an element differed by 0.01 e in the median, and by about 0.3 e at most, in perchlorates, where our DFT code's match a calculation with all the electrons."}, "notes": ["Sites are numbered by element in the order of the structure's list, and are given only where an element's atoms differ by 0.05 e or more.", "A Bader charge is not an oxidation state: in a salt it's usually smaller, and in an alloy it also counts how the atoms share the space.", "Our own script averages the atoms' charges, and gives any maximum of the density on a bond between two like atoms of a non-metal or metalloid to those atoms.", "Electrons between the atoms, as in an electride, count as an atom's unless the density has a maximum there."], "values": {"mean_charges_e": {"Pd": -0.48, "Ag": -0.25, "Zn": 0.43}, "charges_of_unlike_sites_e": {"Zn1": 0.47, "Zn2": 0.38, "Zn3": 0.47}, "mean_basin_volumes_Å3": {"Pd": 16.7, "Ag": 17.7, "Zn": 11.6}}, "structure": {"cell": {"a": 2.896, "c": 17.02}, "sites": [["Pd", "2g", 0, 0, 0.2072], ["Pd", "2g", 0, 0, 0.4024], ["Ag", "1a", 0, 0, 0], ["Zn", "1d", 0.5, 0.5, 0.5], ["Zn", "2h", 0.5, 0.5, 0.1104], ["Zn", "2h", 0.5, 0.5, 0.3049]], "relaxed_in": "r²SCAN", "starting_structure": "a calculated one from the Alexandria database"}, "ground_state": {"method": "r²SCAN", "program": "our DFT code", "energy_above_hull_meV_per_atom": 15, "magnetic_order": "none"}, "run_times": {"this_property": ["Our DFT code, r²SCAN single point with Bader charges (10 atoms, 576 k-points): 24 s on 4 vCPUs (AMD EPYC)."]}}